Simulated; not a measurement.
{"formula": "KAg(NO3)2", "space_group": "P2_1/c", "property": "orbital make-up of the electronic states", "method": {"name": "r²SCAN, with Löwdin's projections of the states", "program": "our DFT code", "known_error": "In our tests on 61 crystals, our DFT code and VASP agreed within 0.05 eV on a centre and 1 point on a share nine times in ten, but another choice of orbitals often changes a share by 10 to 60% of itself, and typically moves a centre by 0.1 eV, or by 0.3 for an early metal's d and 0.7 for a metal's p."}, "notes": ["Our DFT code projects the states on free atoms' orbitals, made orthogonal by Löwdin's method, and our own script averages over energy, so counts and shares are approximate.", "A shell's centre is the mean energy of the middle 80% of its filled states, over all its element's atoms, and its marks are the means around their 10% and 90% points. Its count includes its share of the bonds, so a formally empty shell has one too.", "What a shell has below the lowest energy that is counted, as in the 2s bands of N, O and F, is left out, so its count can be short.", "Energies are from the valence-band top, and states are counted down to −12 eV, or −17 for K 3p. A shell may have gaps between its marks, so its centre is a mean and needn't be a level. Weight in a distant band can pull a mark far out, and the centre too.", "The shares of the highest filled and the lowest empty state are means over any states that are degenerate with them. Those within 0.3 eV can differ, since a flatter band nearby can outweigh that state.", "The rest of the states lies in shells that aren't named, such as most elements' outer s, or in no orbital, as between the atoms. Most metals' empty p shells aren't projected on, so their neighbours' counts and shares take in part of that weight.", "The remaining notes are on the crystal's structure and ground state.", "r²SCAN puts Cu's and Ag's filled d levels too high, so such a compound's gap is typically 0.8 to 1.5 eV too narrow, and can close."], "values": {"filled_shells": {"K 3p": {"electrons_per_atom": 6.0, "centre_eV": -11.98, "lower_mark_eV": -12.1, "upper_mark_eV": -11.6}, "Ag 4d": {"electrons_per_atom": 9.9, "centre_eV": -1.16, "lower_mark_eV": -2.9, "upper_mark_eV": -0.3}, "N 2p": {"electrons_per_atom": 1.8, "centre_eV": -8.37, "lower_mark_eV": -9.0, "upper_mark_eV": -8.0}, "O 2p": {"electrons_per_atom": 4.5, "centre_eV": -3.85, "lower_mark_eV": -8.8, "upper_mark_eV": -0.9}}, "shares_within_0.3_eV_of_the_valence_band_top_percent": {"Ag 4d": 50, "O 2p": 49, "the rest": 1}, "shares_within_0.3_eV_of_the_conduction_band_bottom_percent": {"O 2p": 46, "N 2p": 34, "Ag 4d": 1, "the rest": 19}, "shares_of_the_highest_filled_state_percent": {"Ag 4d": 53, "O 2p": 47, "the rest": 1}, "shares_of_the_lowest_empty_state_percent": {"O 2p": 41, "N 2p": 33, "Ag 4d": 1, "the rest": 25}}, "structure": {"cell": {"a": 8.128, "b": 4.94, "c": 13.762, "beta": 96.55}, "sites": [["K", "4e", 0.2388, 0.0482, 0.4362], ["Ag", "4e", 0.3002, 0.5829, 0.2203], ["N", "4e", 0.0569, 0.1385, 0.165], ["N", "4e", 0.4368, 0.0454, 0.1003], ["O", "4e", 0.0787, 0.5219, 0.3531], ["O", "4e", 0.0795, 0.1362, 0.6244], ["O", "4e", 0.1711, 0.0407, 0.2234], ["O", "4e", 0.3249, 0.534, 0.5379], ["O", "4e", 0.4749, 0.2096, 0.6075], ["O", "4e", 0.4871, 0.1244, 0.8414]], "relaxed_in": "r²SCAN", "starting_structure": "a measured one from the Crystallography Open Database"}, "ground_state": {"method": "r²SCAN", "program": "our DFT code", "energy_above_hull_meV_per_atom": 0, "magnetic_order": "none"}, "notes_on_the_results": {"notes": ["The highest energy at which K 3p holds most of the states is −11.86 eV, and the next band begins 0.85 eV above that."]}, "run_times": {"this_property": ["Our DFT code, r²SCAN single point with density of states (40 atoms, 45 k-points, 308-point k-mesh for the density of states): 66 s on 16 vCPUs (AMD EPYC)."]}}